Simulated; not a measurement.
{"material": "amorphous SiO₂/largely crystalline HfO₂ with an oxide layer of 50% Ca and 50% Sr", "family": "dipole layers between amorphous silica and largely crystalline hafnia", "design": {"dopant": "Sr", "codopant": "Ca", "share": 50}, "added_cations_1e14_per_cm2": {"Ca": 3.63, "Sr": 3.63}, "method": "Learned potentials made this structure. NEP89 quenched the two films, and PET-MAD relaxed them, and then, with every mass set to 25 u, melted the middle of the stack at 5000 K, held it at 3200 K for 4.5 ps, cooled it to 1400 K in 9 ps and then to 100 K, and relaxed it. r²SCAN at 500 eV (PAW, Γ point, dipole correction) then relaxed it for up to 12 steps, towards 0.12 eV/Å. Atoms tagged 0 stayed where the potentials put them, and those tagged 2 moved as one body. The undoped stacks' and crystalline oxides' values were calculated beforehand in the DFT code, with the same PAW files. A threshold shift is the vacuum step of a blank, which is the same stack with a layer of HfO₂, less this stack's.", "check_against_measurements": "This method missed its check: for six elements, differences between mean shifts were 0.32 V off, where 0.25 was allowed and predicting no change gives 0.44. That supports a large change's direction, and not its size. The other quantities are unchecked. No measured shift was compared for Ca. Measured with Sr alone, in other stacks: the most negative of five caps of unknown dose (Kirsch et al., Applied Physics Letters, 2008), whose shifts were 0.25 to 0.6 V in size (Sivasubramani et al., VLSI Symposium 2007).", "limits": "There is no silicon channel, gate metal or fixed charge, and the layer was put at the interface by hand. The potentials have no explicit long-range electrostatics. PET-MAD's energies favour large dipoles more than r²SCAN's do, so it probably exaggerates differences between layers. The slab's free faces can set its gap. The melt's height is fixed by an assumed volume for each oxide, which the added thickness mostly repeats.", "note": "This is one small glass. Its step scatters from glass to glass by 0.6 to 1.2 V, depending on the layer, so only the mean of many is a prediction. A state's shares are as the DFT code divides it among the atoms, and another division would give other shares.", "zero_of_the_shifts": "The blank only adds HfO₂ to HfO₂, which should shift nothing, yet its vacuum step lies 0.26 ± 0.05 V from that of the stack with no layer, for an unknown cause. So the zero of these shifts is unsure by about that much, and those from the blank were mostly more negative than the measured ones.", "threshold_shift_of_all_cells_V": {"mean": -1.178, "standard_error": 0.075, "cells": 127, "mean_from_the_stack_with_no_layer": -0.917}, "r2SCAN": {"vacuum_step_hafnia_less_silica_eV": 0.504, "slab_gap_eV": 3.277, "highest_filled_state_shares": {"Si": 0.0, "O": 0.94, "Hf": 0.05, "Sr": 0.0, "Ca": 0.0}, "lowest_empty_state_shares": {"Si": 0.23, "O": 0.66, "Hf": 0.01, "Sr": 0.07, "Ca": 0.04}, "threshold_shift_V": -2.283, "largest_force_left_eV_per_angstrom": 0.111, "dopants": {"Ca": {"effective_coordination_number": 4.74, "oxygen_bond_angstrom": 2.335, "share_of_its_oxygens_on_Si": 0.53, "share_of_its_oxygens_on_Hf": 0.58}, "Sr": {"effective_coordination_number": 4.55, "oxygen_bond_angstrom": 2.511, "share_of_its_oxygens_on_Si": 0.82, "share_of_its_oxygens_on_Hf": 0.35}}, "Si_O_Si_bridges": 38, "oxygens_on_one_Si": 19, "O_O_bonds": 0}, "structure_from_the_learned_potentials": {"cell_angstrom": [10.5, 10.5, 29.0], "elements": "Si O O Si O O O O O O O O O O Si O O O O Si O Si O Si O O O Si O O Si O Si Si O O O O O Si O O Si Si Si Si Si O O O O O O Si Si O O O Si Si Si Si O O O O O O Si Si O O O O O Hf O O Hf Hf O O O Hf Hf O Hf O Hf O O Hf O O O O O O O O O O Hf Hf O Hf O Hf Hf Hf O O Hf O O O O O O O O Hf O O O O O O Hf O O Hf O Hf Hf O Hf O Hf Hf Hf O O O Sr O O Sr Ca O Sr O O O Ca Sr O O Ca Ca", "tags": "0110000011001011011111110101001001100110111010111110011011000011000001101222211212122212221112222212212111211111211122111211212112221111222121221111111111111111", "positions_angstrom": [[5.218, 5.362, 8.045], [1.627, 6.012, 11.589], [7.949, 3.905, 9.566], [4.324, 3.213, 6.156], [1.137, 1.319, 5.972], [6.629, 0.207, 6.174], [0.399, 10.289, 8.126], [4.559, 6.758, 7.486], [2.221, 3.168, 10.377], [9.347, 3.679, 15.281], [2.836, 3.386, 5.514], [2.194, 7.564, 6.702], [1.038, 8.117, 9.871], [7.838, 1.337, 8.292], [1.535, 3.952, 9.136], [8.741, 6.33, 9.911], [4.456, 1.588, 6.285], [8.979, 8.965, 9.787], [6.463, 7.579, 10.414], [4.661, 7.625, 16.799], [5.444, 5.115, 9.613], [4.091, 10.122, 9.423], [3.057, 0.735, 9.945], [6.416, 4.061, 10.389], [0.028, 6.51, 5.553], [0.084, 8.76, 15.091], [10.154, 7.907, 7.707], [8.134, 7.733, 10.568], [5.563, 3.87, 5.28], [4.366, 4.037, 7.578], [2.508, 1.706, 11.148], [4.326, 9.26, 6.333], [7.028, 4.199, 5.982], [9.196, 4.986, 9.155], [8.377, 7.94, 12.116], [3.38, 8.829, 8.698], [7.637, 2.713, 6.19], [1.118, 0.461, 15.952], [4.783, 9.499, 10.752], [1.472, 2.885, 6.25], [2.022, 5.528, 9.036], [4.924, 7.6, 12.635], [4.214, 7.028, 14.061], [0.607, 7.782, 6.384], [1.999, 6.753, 10.263], [0.201, 0.11, 6.505], [9.076, 5.193, 14.669], [6.353, 4.476, 11.884], [9.488, 1.079, 14.109], [5.56, 8.788, 17.463], [5.023, 7.864, 15.199], [1.792, 2.91, 7.842], [9.182, 0.542, 6.193], [4.949, 7.914, 11.03], [7.697, 2.003, 9.728], [9.522, 5.233, 7.603], [6.154, 2.476, 10.049], [3.516, 2.178, 12.309], [10.381, 8.952, 8.939], [7.81, 1.194, 6.69], [5.103, 0.162, 6.726], [3.623, 8.076, 7.272], [10.452, 4.073, 9.642], [8.607, 1.53, 10.887], [5.194, 0.178, 8.334], [0.514, 9.245, 5.669], [6.644, 5.122, 7.277], [0.252, 3.848, 5.777], [9.777, 5.136, 6.016], [0.136, 9.745, 16.404], [3.677, 7.068, 10.44], [8.309, 4.967, 5.294], [0.751, 8.637, 17.43], [5.591, 8.466, 21.895], [5.592, 5.747, 21.711], [2.094, 7.002, 23.293], [2.094, 5.748, 21.711], [10.454, 1.877, 19.974], [9.236, 0.343, 19.504], [5.589, 1.746, 23.284], [7.619, 9.63, 20.044], [3.839, 0.453, 23.649], [3.818, 9.428, 20.082], [7.34, 9.584, 22.181], [0.342, 4.339, 22.199], [2.088, 3.221, 21.902], [2.304, 1.793, 16.968], [7.338, 2.893, 23.719], [9.088, 1.746, 23.287], [9.091, 3.224, 21.906], [3.844, 1.513, 15.838], [1.41, 7.267, 15.922], [7.066, 1.89, 15.878], [7.34, 8.148, 23.715], [2.084, 0.498, 21.698], [9.095, 5.752, 21.717], [9.088, 0.499, 21.698], [2.093, 8.468, 21.895], [1.654, 5.746, 17.311], [0.339, 2.893, 23.72], [5.589, 0.495, 21.697], [6.558, 7.234, 19.463], [3.841, 4.336, 22.191], [2.057, 5.484, 19.429], [0.304, 9.63, 20.043], [5.406, 5.596, 19.31], [3.843, 8.15, 23.714], [2.113, 8.613, 19.109], [8.956, 1.734, 15.879], [0.295, 4.28, 16.808], [7.306, 4.404, 20.088], [1.207, 1.127, 11.936], [5.592, 7.0, 23.294], [3.486, 6.977, 19.316], [3.807, 4.619, 20.135], [0.363, 4.44, 20.168], [7.338, 0.452, 23.654], [3.844, 5.705, 23.666], [7.643, 5.717, 15.154], [2.167, 0.435, 18.512], [1.507, 3.085, 15.622], [3.842, 9.584, 22.177], [3.92, 2.019, 20.194], [9.378, 5.083, 18.12], [7.342, 5.705, 23.671], [5.047, 6.136, 17.288], [9.092, 8.471, 21.903], [3.09, 8.083, 16.971], [9.157, 3.521, 19.397], [5.592, 3.22, 21.9], [0.349, 5.706, 23.674], [2.088, 1.746, 23.286], [5.568, 3.712, 18.302], [5.793, 2.281, 19.626], [5.72, 9.14, 19.425], [9.329, 10.432, 17.151], [0.343, 9.586, 22.179], [0.336, 0.451, 23.654], [9.094, 7.003, 23.299], [2.028, 1.794, 19.967], [7.341, 4.338, 22.196], [9.099, 5.112, 13.079], [3.839, 2.894, 23.715], [0.346, 8.149, 23.713], [9.808, 2.902, 12.439], [9.816, 2.605, 17.578], [7.873, 1.873, 19.484], [3.636, 4.63, 12.031], [5.614, 0.343, 16.439], [4.646, 5.486, 14.066], [9.97, 9.69, 12.766], [5.69, 0.574, 18.631], [0.889, 7.118, 19.607], [10.42, 5.884, 15.396], [7.055, 6.251, 13.077], [5.867, 4.177, 15.933], [2.634, 7.261, 14.314], [1.959, 3.261, 18.38], [2.295, 1.472, 14.067], [9.01, 6.888, 19.68]]}, "structure_after_r2SCAN": {"cell_angstrom": [10.5, 10.5, 29.0], "elements": "Si O O Si O O O O O O O O O O Si O O O O Si O Si O Si O O O Si O O Si O Si Si O O O O O Si O O Si Si Si Si Si O O O O O O Si Si O O O Si Si Si Si O O O O O O Si Si O O O O O Hf O O Hf Hf O O O Hf Hf O Hf O Hf O O Hf O O O O O O O O O O Hf Hf O Hf O Hf Hf Hf O O Hf O O O O O O O O Hf O O O O O O Hf O O Hf O Hf Hf O Hf O Hf Hf Hf O O O Sr O O Sr Ca O Sr O O O Ca Sr O O Ca Ca", "tags": "0110000011001011011111110101001001100110111010111110011011000011000001101222211212122212221112222212212111211111211122111211212112221111222121221111111111111111", "positions_angstrom": [[5.218, 5.362, 8.045], [1.69, 6.09, 11.615], [7.991, 3.91, 9.507], [4.324, 3.213, 6.156], [1.137, 1.319, 5.972], [6.629, 0.207, 6.174], [0.399, 10.289, 8.126], [4.559, 6.758, 7.486], [2.288, 3.221, 10.376], [10.001, 3.593, 15.161], [2.836, 3.386, 5.514], [2.194, 7.564, 6.702], [1.063, 8.13, 9.863], [7.838, 1.337, 8.292], [1.586, 3.981, 9.139], [8.794, 6.332, 9.909], [4.456, 1.588, 6.285], [8.988, 8.983, 9.761], [6.55, 7.646, 10.298], [5.342, 7.526, 16.798], [5.474, 5.11, 9.608], [4.116, 10.113, 9.424], [3.124, 0.778, 9.883], [6.475, 4.08, 10.382], [0.028, 6.51, 5.553], [0.586, 8.689, 15.095], [10.154, 7.907, 7.707], [8.191, 7.743, 10.555], [5.563, 3.87, 5.28], [4.366, 4.037, 7.578], [2.684, 1.772, 11.106], [4.326, 9.26, 6.333], [7.028, 4.199, 5.982], [9.242, 4.99, 9.163], [8.49, 7.914, 12.096], [3.38, 8.829, 8.698], [7.637, 2.713, 6.19], [1.737, 0.402, 15.851], [4.806, 9.497, 10.756], [1.472, 2.885, 6.25], [2.076, 5.562, 9.044], [5.238, 7.572, 12.586], [4.721, 6.996, 14.075], [0.607, 7.782, 6.384], [2.068, 6.786, 10.271], [0.201, 0.11, 6.505], [9.632, 5.123, 14.627], [6.54, 4.535, 11.856], [9.891, 0.905, 14.132], [6.238, 8.716, 17.407], [5.634, 7.78, 15.158], [1.792, 2.91, 7.842], [9.182, 0.542, 6.193], [5.076, 7.913, 11.009], [7.766, 2.044, 9.719], [9.522, 5.233, 7.603], [6.225, 2.491, 10.073], [3.79, 2.269, 12.16], [10.381, 8.952, 8.939], [7.81, 1.194, 6.69], [5.103, 0.162, 6.726], [3.623, 8.076, 7.272], [10.51, 4.096, 9.63], [8.722, 1.573, 10.834], [5.194, 0.178, 8.334], [0.514, 9.245, 5.669], [6.644, 5.122, 7.277], [0.252, 3.848, 5.777], [9.777, 5.136, 6.016], [0.759, 9.712, 16.36], [3.758, 7.087, 10.471], [8.309, 4.967, 5.294], [1.445, 8.649, 17.386], [6.562, 8.461, 21.798], [6.563, 5.742, 21.613], [3.065, 6.996, 23.195], [3.064, 5.743, 21.613], [11.411, 1.851, 19.859], [10.154, 0.313, 19.461], [6.56, 1.741, 23.187], [8.547, 9.585, 19.957], [4.81, 0.448, 23.551], [4.753, 9.432, 19.994], [8.311, 9.578, 22.084], [1.312, 4.334, 22.101], [3.059, 3.216, 21.805], [2.965, 1.75, 16.847], [8.308, 2.888, 23.621], [10.059, 1.741, 23.189], [10.062, 3.219, 21.808], [4.504, 1.457, 15.715], [2.011, 7.235, 15.94], [7.687, 1.873, 15.902], [8.311, 8.142, 23.617], [3.055, 0.492, 21.6], [10.066, 5.747, 21.62], [10.058, 0.494, 21.6], [3.064, 8.463, 21.797], [2.407, 5.67, 17.16], [1.31, 2.887, 23.622], [6.56, 0.49, 21.599], [7.494, 7.192, 19.295], [4.812, 4.331, 22.094], [2.994, 5.493, 19.318], [1.25, 9.626, 19.959], [6.44, 5.482, 19.255], [4.813, 8.144, 23.616], [3.006, 8.63, 19.031], [9.564, 1.689, 15.89], [1.018, 4.257, 16.625], [8.292, 4.453, 19.999], [1.478, 1.13, 11.976], [6.563, 6.994, 23.196], [4.343, 7.03, 19.2], [4.758, 4.64, 20.024], [1.337, 4.414, 20.052], [8.308, 0.446, 23.556], [4.815, 5.699, 23.568], [8.208, 5.584, 15.191], [3.085, 0.402, 18.389], [2.227, 3.062, 15.433], [4.813, 9.579, 22.08], [4.875, 2.001, 20.184], [10.248, 5.031, 18.038], [8.313, 5.7, 23.574], [5.796, 6.045, 17.25], [10.063, 8.465, 21.806], [3.764, 8.017, 16.9], [10.111, 3.492, 19.342], [6.562, 3.215, 21.802], [1.32, 5.7, 23.577], [3.058, 1.741, 23.188], [6.547, 3.622, 18.274], [6.728, 2.146, 19.569], [6.635, 9.058, 19.35], [9.998, 10.417, 17.144], [1.314, 9.581, 22.082], [1.307, 0.446, 23.557], [10.065, 6.998, 23.202], [2.996, 1.783, 19.858], [8.312, 4.333, 22.099], [9.523, 5.047, 13.032], [4.81, 2.888, 23.617], [1.317, 8.144, 23.616], [10.033, 2.726, 12.468], [10.713, 2.552, 17.458], [8.82, 1.861, 19.446], [3.676, 4.738, 12.228], [6.252, 0.264, 16.381], [5.127, 5.45, 14.069], [10.322, 9.444, 12.888], [6.638, 0.488, 18.535], [1.793, 7.097, 19.478], [11.001, 5.85, 15.288], [7.449, 6.127, 13.157], [6.353, 4.027, 15.913], [3.143, 7.226, 14.277], [2.944, 3.183, 18.263], [2.848, 1.376, 13.98], [9.937, 6.876, 19.592]]}, "run_times": ["melt and quench of 2 cells with the learned potential PET-MAD, 64 runs (160 atoms): 1,929 to 5,325 s each on 4 vCPUs (AMD EPYC, Intel Xeon).", "r²SCAN relaxation, 127 runs (160 atoms): 106 to 887 s each on 16 vCPUs (AMD EPYC, Intel Xeon).", "HSE06 single point, 4 runs (160 atoms): 398 to 723 s each on 16 vCPUs (AMD EPYC, Intel Xeon)."]}